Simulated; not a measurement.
{"formula": "ZrTiIn2", "space_group": "P4/mmm", "property": "relaxed structure and formation energy", "method": {"name": "r²SCAN", "program": "dft", "known_error": "On alloys and other crystals with few anions or none in our tests, it missed measured formation enthalpies by 0.05 eV per atom and volumes by 1.5% on average. Its competing phases and elements may have used any of our builds. Put on one zero, their energies agreed within 0.13 meV per atom in nine of ten, but about one magnetic run in fifty ended in another state."}, "notes": ["A learned potential took the relaxation's first steps, and DFT finished it. No distortion of lower symmetry was looked for, except any that an order of spins or orbitals brings, so the crystal may be unstable against one.", "The hull is built from a list of measured and predicted phases of these elements, in the same method. Most of those were relaxed by a learned potential and then loosely by DFT, which in a few left the potential's cell as it was.", "In our tests the cohesive energies of 22 transition metals missed by 0.4 eV per atom on average, and a compound carries its elements' errors in proportion.", "The states at the Fermi level are averaged over about 0.1 eV.", "The formation energy is relative to ω-Zr (lower in r²SCAN than its usual form), ω-Ti (lower in r²SCAN than its usual form) and tetragonal In.", "r²SCAN can give a metal moments that are too large, or that the real one lacks, and can choose the wrong order."], "caution": "Some of these results are doubtful; see the notes after them.", "values": {"formation_energy_eV_per_atom": -0.335, "energy_above_hull_meV_per_atom": 26, "cohesive_energy_eV_per_atom": 4.13, "band_gap_eV": 0.0, "states_at_fermi_level_per_eV_per_atom": 0.51, "unenhanced_sommerfeld_coefficient_mJ_per_K2_per_mol_of_atoms": 1.2, "density_g_per_cm3": 7.4, "volume_Å3_per_atom": 20.67, "magnetic_order": "ferromagnetic", "kind_of_order_is_decided_in_this_method": false, "net_moment_μB_per_formula_unit": 1.01, "dimensions_of_bonding": 3, "is_polar": false, "nearest_neighbours_Å": {"Ti–In": 3.03, "Zr–Zr": 3.06}, "neighbours": {"Zr": "4 Zr at 3.06 Å and 8 In at 3.16 Å [cuboctahedron]", "Ti": "8 In at 3.03 Å and 4 Ti at 3.06 Å [cuboctahedron]", "In": "4 Ti at 3.03 Å, 4 In at 3.06 Å and 4 Zr at 3.16 Å [cuboctahedron]"}, "lowest_mixture_of_other_formulas": [{"formula": "Zr2TiIn3", "space_group": "Cmmm", "share_of_atoms": 0.75, "formation_energy_eV_per_atom": -0.387, "structure_is_from": "Alexandria"}, {"formula": "TiIn", "space_group": "P4/mmm", "share_of_atoms": 0.25, "formation_energy_eV_per_atom": -0.263, "structure_is_from": "the Materials Project"}], "energy_above_that_mixture_meV_per_atom": 21}, "structure": {"cell": {"a": 3.059, "c": 8.835}, "sites": [["Zr", "1a", 0, 0, 0], ["Ti", "1b", 0, 0, 0.5], ["In", "2h", 0.5, 0.5, 0.2604]], "relaxed_in": "r²SCAN", "before_relaxation": {"source": "a calculated one from the Alexandria database", "space_group": "P4/mmm", "cell": {"a": 3.079, "c": 8.727}, "sites": [["Zr", "1a", 0, 0, 0], ["Ti", "1b", 0, 0, 0.5], ["In", "2h", 0.5, 0.5, 0.2625]]}}, "notes_on_the_results": {"notes": ["The crystal lies 26 meV per atom above another structure of this formula, one from Alexandria in space group P4/mmm too but with its atoms arranged differently. That structure has a formation energy of −0.361 eV per atom and 20.5 Å³ per atom, and is listed with 4 atoms in its primitive cell. On its own mesh of k-points, that structure's gap is zero in r²SCAN.", "The magnetic order is undecided, since the lowest states are too close to rank with confidence.", "A non-collinear magnetic order, of which none was calculated, is likely to be lower."]}, "run_times": {"relaxation_and_ground_state": ["The learned potential PET-MAD, first guess at the structure, which DFT may not use (4 atoms): 10 s on 4 vCPUs (AMD EPYC).", "r²SCAN single point, 10 runs: from 6 s (4 atoms, 128 k-points, spin-polarised) to 28 s (8 atoms, 200 k-points, spin-polarised, light settings) on 4 vCPUs (Intel Xeon), summing to 2.8 min.", "r²SCAN single point, 5 runs (spin-polarised): from 5 s (16 atoms, 96 k-points, light settings) to 27 s (16 atoms, 640 k-points) on 16 vCPUs, summing to 81 s.", "r²SCAN relaxation, 2 runs (4 atoms, 432 k-points, 5 steps): 13 s and 34 s (spin-polarised) on 4 vCPUs (Intel Xeon).", "r²SCAN relaxation, 8 runs (spin-polarised): from 10 s (8 atoms, 216 k-points, 5 steps) to 2.2 min (16 atoms, 640 k-points, 4 steps) on 16 vCPUs, summing to 4.8 min.", "r²SCAN single point with band energies (4 atoms, 2,560 k-points, bands at 247 k-points, spin-polarised): 21 s on 16 vCPUs (Intel Xeon).", "Together these used 2.0 vCPU-hours."]}}